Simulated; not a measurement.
{"formula": "Y3Au4Al4", "space_group": "Immm", "property": "electric field gradients and quadrupole couplings", "method": {"name": "r²SCAN", "program": "dft", "known_error": "These runs use's own PAW data, which differ from the ground state's."}, "notes": ["The gradients are for atoms at rest. Vzz is the tensor's principal value of largest size. A coupling is the size of eQVzz/h, for the isotope's tabulated quadrupole moment Q (Stone, IAEA, INDC(NDS)-0833, 2021). A site's number counts its element's sites in the structure's order.", "Spin–orbit coupling is left out, which can move the gradients at and beside Au. In our tests it moved some heavy elements' by next to nothing, and Bi's in Bi₂Se₃ by over half."], "caution": "Some of these results are doubtful; see the notes after them.", "values": {"sites": {"Y1": {"Vzz_1e21_V_per_m2": 2.61, "asymmetry": 0.99}, "Y2": {"Vzz_1e21_V_per_m2": 4.78, "asymmetry": 0.09}, "Au1": {"Vzz_1e21_V_per_m2": -17.9, "asymmetry": 0.39, "Vzz_axis": "along c", "isotope": "197Au", "quadrupole_coupling_size_MHz": 237, "highest_NQR_line_MHz": 121}, "Au2": {"Vzz_1e21_V_per_m2": -12.7, "asymmetry": 0.37, "Vzz_axis": "along a", "isotope": "197Au", "quadrupole_coupling_size_MHz": 169, "highest_NQR_line_MHz": 86.2}, "Al": {"Vzz_1e21_V_per_m2": 1.35, "asymmetry": 0.6, "isotope": "27Al", "quadrupole_coupling_size_MHz": 4.8, "highest_NQR_line_MHz": 1.35}}}, "structure": {"cell": {"a": 4.239, "b": 7.184, "c": 14.465}, "sites": [["Y", "2a", 0, 0, 0], ["Y", "4j", 0.5, 0, 0.3793], ["Au", "4h", 0, 0.2033, 0.5], ["Au", "4i", 0, 0, 0.2195], ["Al", "8l", 0, 0.3072, 0.3258]], "relaxed_in": "r²SCAN", "starting_structure": "a guess, made by putting other elements into another crystal's structure, and relaxing or resizing it with learned potentials"}, "ground_state": {"method": "r²SCAN", "program": "dft", "energy_above_hull_meV_per_atom": 1, "magnetic_order": "none"}, "notes_on_the_results": {"notes": ["By Löwdin's projections in the DFT code, Au1's d orbitals hold 9.55 electrons, and dxy + dx²−y² − (dxz + dyz)/2 − dz² is +0.03, with z along the axis of Vzz; Au2's d orbitals hold 9.51 electrons, and dxy + dx²−y² − (dxz + dyz)/2 − dz² is +0.03, with z along the axis of Vzz. These counts move charge from anions to cations, so they compare only between sites with like neighbours, and to about 0.03 electron. A positive imbalance makes Vzz more positive, but uneven p orbitals, which aren't counted, often outweigh it.", "The gradient at Au1 and Au2 is less sure than the known error says. Those of linear gold(I) were 11 to 38% too small, and those of square-planar gold(III) up to 1.9 mm/s off, most of all where the measured one is near zero.", "At Y1, Y2 and Al, a coarser mesh of k-points may change the gradient by up to a quarter, or by 0.04 × 10²¹ V/m² where it is small.", "Where the asymmetry is near 1, Vzz's sign and axis say little."]}, "run_times": {"this_property": ["r²SCAN single point with electric field gradients (11 atoms, 960 k-points): 55 s on 4 vCPUs (Intel Xeon).", "r²SCAN single point with electric field gradients on a coarser k-mesh as a check (11 atoms, 432 k-points): 48 s on 4 vCPUs (Intel Xeon).", "r²SCAN single point (11 atoms, 432 k-points): 32 s on 4 vCPUs (AMD EPYC).", "Together these used 9.0 vCPU-minutes."]}}